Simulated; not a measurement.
{"film": "CoSi2", "face": "CoSi₂(110)", "precursor": "CoCl2", "co_reactants": ["SiH2I2"], "about": "A calculated cycle of thermal atomic layer deposition (ALD), in growth on one face of the film itself, so it says nothing of nucleation on another material. Its values are calculated, and use a measurement only where they say so. The precursor and the process may never have been tried, and volatility wasn't calculated. * marks an adsorbed species, (g) a gas and (s) a solid. Formulas show which atoms are joined, and no multiple bonds.", "caveat": "In rev-vdW-DF2's tests of this slab with Cl, CO and an adatom, a finer k-mesh than the energies' moved an energy of adsorption by up to 0.03 eV (1.8%), a wider cell (where the site was the same) by 0.02 eV (1.3%), and more held layers by 0.03 eV (1.8%), where the percentages are of those energies' mean size.", "series": ["Thermal ALD on CoSi₂(110) with SiH2I2, in which the metal's precursor changes", "Thermal ALD on CoSi₂(110) from CoCl2, in which the co-reactant changes", "Thermal ALD from CoCl2 and SiH2I2, in which the film or its face changes"], "conditions": "CoCl2 at 10 Pa for 2 s, then SiH2I2 at 100 Pa for 10 s, each followed by 5 s in vacuum. Single CoCl2 units are in equilibrium with larger molecules, which are taken to land as such units with no barrier.", "method": {"slab": "The slab was cut from the crystal at rev-vdW-DF2's lattice (a = 5.349 Å), and is 7.6 Å thick, with its lowest 60% of atoms held and Co and Si outermost. In rev-vdW-DF2 its surface energy is 16% above that of the lowest face that was tried, (111), at chemical potentials midway between those of the film's equilibria with its two neighbouring solids.", "dft": "Plane-wave PAW DFT in our DFT code. Each adsorbed fragment and each step was calculated alone on a slab about 11 to 14 Å wide. Learned potentials proposed poses and paths, and rev-vdW-DF2 gave the structures and the adsorbates' harmonic vibrations. r²SCAN+rVV10, optB88-vdW and RPBE are single points on those. optB88-vdW is close kin to rev-vdW-DF2, so their agreement shows little. RPBE has no dispersion, and can leave a molecule unbound on those structures, which acts as a false barrier to its landing, so its kinetics means little for bulky precursors.", "network": "The steps were listed by rule: the loss of each ligand, the scissions of small fragments, chosen transfers of H and of ligands, and the ways to volatile products. A step outside that list may be faster. A metal complex or silane that any of our cycles doses is taken only in the pose in which it lands, even where a step makes it on the face. Some have a form that is lower by 0.2 to about 2 eV, so such a step can be far too slow.", "rates": "Harmonic transition-state theory, on the adsorbates' own modes less a saddle's lowest, with those under 50 cm⁻¹ raised to that, and ideal gases with their full entropy. There's no tunnelling, and equivalent paths count once. Diffusion and a molecule's landing in its adsorbed state are assumed to have no barrier. An atom joins or leaves a solid, with no barrier, as a bare adatom. On a flat face a lone one usually lies well above the solid, so the last ligand may leave more easily at a real step or island. A metal atom can also do so with one of the face's O, as at a kink, and in a further run with one halogen. Either can give etching, which may or may not be real. Where DFT's layers of a compound film's own elements, or of Al or Zn, gather into islands, atoms also pass straight between those and the solids, which can speed etching as well as growth, though a step's values are a lone adatom's. Other atoms first have to leave theirs.", "simulation": "Our own mean-field rate equations, with 15 sites a nm² and nothing fitted to measurements, ran from the clean face for up to 100 cycles. Residues can go on building up for thousands, so even a growth that isn't marked as still changing may later fall, or stop. By-products never return, one with a metal, Si or B but no C or H leaves no faster than its vapour pressure in that functional allows (where it isn't also a reactant, and the calculated solids and 100 Pa of O2 can make it up; RPBE's is often many powers of ten above the others', and can give false etching), and the face keeps its structure. In a cycle, residues stay on top and block the face, and a solid that their chemical potentials favour is only noted. The precursor was also run by itself, on the steps that all its cycles on this face share, and once more with its metal's carbides, nitrides, oxides and phosphides free to grow and one atomic layer of the film within reach. Any carbon of its own can also become graphite, with no barrier, in a third such run, and in no other. In those three its own O, and its N except on a nitride, are crowded as its other fragments are. No other solid has a surface of its own, so the model can miss the growth of an oxide that ends a real window. The cycles ended sooner only where they repeated exactly, or were very slow to integrate. Any others are marked as still changing if their deposit varied by over 5% plus 0.005 atoms a nm² in the last 30, unless they swing. A swing's mean can depend on the time steps. The metal and each calculated compound of the film's two elements can grow, with no barrier to nucleation or to mixing, though a bare metal atom reaches a compound only through its pure solid, and one atomic layer of the earlier film can react in each cycle, or in the whole of a reactant's run by itself. Many windows rest on that depth. Si or B that nothing takes up stays adsorbed, so its dose limits itself by assumption. Bare foreign adatoms that are under 1e-20 a site name no solid, unless the face also holds islands of them, or bare carbon chains.", "crowding": "A fragment's binding weakens as in DFT's layers of it, or of one with the same two or more atoms other than H, and steeply beyond the densest, which a small cell can make too sharp for a large ligand. Any other, and NH3, is raised by the layer's spreading pressure times its van der Waals footprint, and if it's volatile by at most its binding. Any attraction in DFT's layers is left out, unless single atoms gather into islands. A gas with a calculated vapour pressure counts as volatile above 1e-4 Pa, a sharp switch that can itself start or stop the growth. Only this cycle's own layers lend their curves, so another cycle on this face may crowd the same fragment differently. A molecule that may lie on top of the layer takes almost no room, so one that evaporates slowly can pile up past a layer. A metal complex's saddle is raised as its reactants are, and any other by the mean of its two sides. There are no hydrogen bonds between unlike species, so NH3 and H2O are hindered too much. In 5678 of our rev-vdW-DF2 calculations of a fragment or a saddle in a layer of another, made after this rule was chosen, the mean rise was 0.52 eV, and 0.80 eV by this rule, whose mean error was 0.50 eV (77% of the rises' mean size). 40% of those layers were of O, CO, Cl or F, and 75% on pure metals. A full layer can jam, since a step's products need their whole size in it, which can give a false lack of growth. Growth can be very sensitive to those sizes: making one residue 7% smaller cut one cycle's a hundredfold, and giving fragments that differ only in H their own sizes, in place of one, moved some onsets by over 200 K, in several functionals alike. The model also assumes that H crowds only H, that bare metal atoms crowd only each other, that a co-reactant's own O, N, halogen, Si, B, Al or Zn species crowd only each other (but for O beside a halide or oxide precursor), and that all the rest crowd each other. In DFT's layers those groups do crowd each other. The assumption stands in for a real layer's defects and for reactions on top of it, so the groups' amounts can add up to more than a real face holds. One further run has a single group."}, "checks_against_measurements": ["This model missed our pass mark against published processes (70% of each outcome right, and temperatures within 50 K, better than guessing their median and 75% in order). So did an earlier version, whose cases guided its changes. It ran at its own doses, on flat faces, and is fitted to no case, but wasn't built blind to any. Growth counted, self-limited or not, at any temperature that the paper tried, unless one foreign solid stayed favoured. The figures are rev-vdW-DF2's. Its new cases are too few for a pass. Of 6 processes that grew the metal, it grew it in 3, but all of those are just old cases with one more dose. In 6 that grew an oxide or a nitride, it grew no metal, but nothing else either. For 7 precursors, its temperatures of decomposition were a mean 219 K from the published ones (42% of the absolute temperature; +162 K with its sign), or 120 K (23%; +40 K) if their carbon can become graphite, against 85 K for guessing their median. Many of the published ones are only upper bounds, and one is disputed. On the old cases, which are no test of the changes, it grew the metal in 19 of the 24 that did (RPBE in 4, and rev-vdW-DF2 in 2 if every adsorbate crowds every other), and wrongly in 3 of the 11 that didn't. It was off by 78 K (16%; +58 K) in 18 lowest reported temperatures of growth, against 47 K for guessing, and by 267 K (50%; +255 K) in 8 of decomposition, or 126 K (24%; +37 K) with graphite, against 86 K. Temperatures outside 50 to 650 °C count as those ends, and without graphite 9 of the 15 precursors didn't decompose below 650 °C. Most of the processes that grew the metal burn the ligands of Ru, Rh or Ir, and none confirms the model's growth from a chloride, or of a silicide or an aluminide.", "The model also missed our pass mark on published processes for Co, Cu, Ni, Pt, W and four nitrides, with no silicide or aluminide among them. They were listed beforehand, but the model was then changed after runs on closely related cycles, and a few weren't calculated. In rev-vdW-DF2 it grew the metal in 13 of 15 that did (7 if every adsorbate crowds every other, and 4 in RPBE), though two of those were only a Cu precursor's own decomposition. The count stayed at 13 until more of nitrogen's steps were added, which made it 14, but that came after these results had been seen, so the gain is no test. It grew the metal in just 2 of 12 more that had been set aside as poorer tests. It grew a conducting nitride in 2 of 10 that did, and only from 450 °C. Of 28 that gave an oxide, another nitride or nothing, it wrongly grew the conductor in 11 (4 with that crowding), and nothing in 14. With O₂ or O₃ as the only co-reactant, all 12 processes of Co, Cu, Ni and W really gave oxides, but it gave the metal in 7. It was off by a mean 122 K (23% of the absolute temperature; +89 K with its sign) in 11 lowest reported temperatures of growth, most of all on the nitrides, against 79 K for guessing their median. In 11 temperatures of decomposition, many only bounds and none on Cu or Ni, it was off by 264 K (51%; +264 K), or 135 K (26%; +84 K) with graphite, against 66 K. Those figures count as 650 °C the 2 that didn't grow below that, and the 7 that didn't decompose (1 with graphite).", "Against the tabulated enthalpies of 26 whole reactions of 12 precursors (halides, carbonyls and RuO₄), for each molecule of precursor, the mean absolute error was 1.57 eV (47% of the mean size) in rev-vdW-DF2, 1.59 (47%) in r²SCAN+rVV10, 1.94 (57%) in optB88-vdW and 1.76 (52%) in RPBE. Every one was too far uphill in every method, so the methods' spread doesn't show this error. VASP repeated three of them in all but RPBE, and was a further 0.05 to 0.36 eV uphill (2% to 13% of the error). In rev-vdW-DF2, 93 differences between them of over 0.3 eV (5.1 on average) were 15% off, and 95% had the right sign. So rev-vdW-DF2 missed our pass mark (0.5 eV and 15%). For 3 that burn two precursors' ligands, the mean absolute error was 5.53 eV (8.9% of the mean size) in rev-vdW-DF2, 4.46 (7.1%) in r²SCAN+rVV10, 5.67 (9.1%) in optB88-vdW and 4.88 (7.8%) in RPBE. So rev-vdW-DF2 missed our pass mark (the same).", "Against 15 barriers of small molecules on Ru, Rh, Ir and NiAl, derived from measurements (three are those of functionals that match molecular beams, one of them RPBE), the mean absolute error was 0.41 eV (46% of the mean size) in rev-vdW-DF2, 0.50 (55%) in r²SCAN+rVV10, 0.35 (39%) in optB88-vdW and 0.16 (18%) in RPBE. On average rev-vdW-DF2 put the 7 from the gas 0.56 eV (77%) too low, the 5 splittings on the surface 0.29 eV (31%) too low and the 3 recombinations 0.28 eV (22%) too high. In rev-vdW-DF2, 29 differences between them of over 0.2 eV (0.87 on average) were 58% off, and 86% had the right sign. So rev-vdW-DF2 missed our pass mark (0.2 eV and 25%, with differences under 50% off and 85% right in sign). RPBE met it. Trends between faces are barely tested. No measured case had a halogen, a precursor or a large ligand, or was on Mo or a silicide.", "Against 9 binding energies of H, O and small molecules on Ru, Rh and Ir, derived from measurements, the mean absolute error was 0.33 eV (29% of the mean size) in rev-vdW-DF2, 0.49 (43%) in r²SCAN+rVV10, 0.33 (29%) in optB88-vdW and 0.29 (25%) in RPBE. In rev-vdW-DF2, all of them were too strong. RPBE's error is mostly that of NH₃ and two alkanes, which it binds too weakly or not at all. In rev-vdW-DF2, 7 differences between them of over 0.2 eV (0.61 on average) were 25% off, and 100% had the right sign. So rev-vdW-DF2 missed our pass mark (0.2 eV and 25%, with differences under 50% off and 85% right in sign). Trends between faces are barely tested. No measured case had a halogen, a precursor or a large ligand, or was on Mo or a compound."], "this_network": {"fragments": 44, "steps": {"with a saddle": 54, "with no saddle on their lowest proposed path": 4, "with an estimated top": 2, "dropped, since a fragment of theirs falls apart by itself": 3}, "layers": 8}, "how_steps_are_given": "Each functional's list is the reaction energy and the barrier (electronic, in eV), and log10 of the rate constant per second at 200, 300 and 400 °C. All are for the bare face, and count from reactants that lie apart, so crowding changes them. A rate is the constant times each reactant's coverage, and a landing's is for one site at its dose's pressure. The bonds and the prefactor are rev-vdW-DF2's, and the prefactor goes with the electronic barrier at 300 °C. The lists of fastest steps rank only scissions, chosen transfers and desorption, and not additions or most other reverse steps, which may be faster.", "cycle": {"simulation": "rev-vdW-DF2's at 250 °C", "outcome": "unlimited growth, off the film's composition, with solid CoCl2 favoured", "its last cycle's balance for each Co atom, to two figures, without traces but with side reactions, which an endless supply of gas can make huge": "3 [CoCl2]2(g) + 0.18 SiH2I2(g) → Co(s) + 5.1 CoCl2(g) + 0.17 SiI2(g) + 0.82 Cl2(g) + 0.36 HCl(g)", "doubt": "For its gases to leave at 250 °C, the model's crowding has to weaken their binding: CoCl2's by at least 1.5 eV and Cl2's by at least 2.1 eV. On a real face they may stay, or react in another way.", "route": "One closed route along that cycle's net flows, for one unit of Co. Others run beside it, so its net reaction needn't be the balance. By rev-vdW-DF2's free energies, about 1e-5 Pa of each by-product would stop it, and the model lets none build up. On balance this route takes up no SiH2I2.", "net": {"reaction": "1/2 [CoCl2]2(g) → Co(s) + Cl2(g)", "electronic energy, and free energy at 200, 300 and 400 °C with each gas at 1 bar, in eV": {"rev-vdW-DF2": [1.0, 0.86, 0.83, 0.81], "r²SCAN+rVV10": [1.73, 1.59, 1.56, 1.54], "optB88-vdW": [1.14, 0.99, 0.97, 0.94], "RPBE": [1.41, 1.27, 1.24, 1.22]}, "agreement": "The functionals agree on the sign at 300 °C, where they differ by up to 0.73 eV, or 63% of its mean size.", "by_other_methods": {"about": "Enthalpy at 298 K, partly from measurement. The gases and the solid's free atoms are in each method, in Gaussians, with rev-vdW-DF2's vibrations. The atoms condense by their elements' measured enthalpies of sublimation (CRC Handbook, 2000), and a compound forms from its elements in rev-vdW-DF2. It has no spin–orbit coupling, whose lowering of a heavy atom would put deposition further downhill. No rate or simulation uses it. Against the tabulated enthalpies of 12 reductions of gaseous halides and oxides by H₂, the mean absolute error was 0.46 eV (20% of the mean size) in ωB97M-V, 0.55 (23%) in ωB97M(2) and 0.35 (15%) in CCSD(T). So ωB97M-V missed our pass mark (0.5 eV and 15%). On the 26 reactions by which the slabs' methods were checked, the mean absolute error was 0.72 eV (21% of the mean size) in ωB97M-V, 0.85 (25%) in ωB97M(2) and 0.32 (9.4%) in CCSD(T). On the 3 that burn ligands, the mean absolute error was 1.68 eV (2.7% of the mean size) in ωB97M-V, 1.68 (2.7%) in ωB97M(2) and 0.32 (2.1%) in CCSD(T) (on the 1 that gave a value). No scored case had Rh or Ir. The double hybrid ωB97M(2) can break down on Ni and Co complexes: it gives 4.0 eV for Ni(CO)4 → Ni + 4 CO, over twice CCSD(T)'s 1.9. No scored case had Co.", "enthalpy_at_25_°C_eV": {"ωB97M-V": 1.66, "ωB97M(2)": 1.85}}}, "doses": [{"dose": "CoCl2", "sum": "1/2 [CoCl2]2(g) → Co(s) + Cl2(g)", "steps": [{"step": "[CoCl2]2(g) → 2 CoCl2*", "times": "1/2", "rev-vdW-DF2": [-5.48, 0.0, 3.7, 3.6, 3.3], "r²SCAN+rVV10": [-4.46, 0.0, 3.7, 3.5, 2.7], "optB88-vdW": [-5.31, 0.0, 3.7, 3.6, 3.1], "RPBE": [-3.5, 0.0, 3.1, 1.4, 0.1]}, {"step": "CoCl2* → CoCl* + Cl*", "rev-vdW-DF2": [-0.86, 0.24, 11.1, 11.6, 11.9], "r²SCAN+rVV10": [-1.0, 0.1, 12.6, 12.8, 12.9], "optB88-vdW": [-0.68, 0.35, 10.0, 10.6, 11.1], "RPBE": [-0.76, 0.34, 10.1, 10.7, 11.2], "bonds_at_the_saddle": "Co–Cl 2.44 Å", "log10_prefactor": 13.7}, {"step": "CoCl* → Co* + Cl*", "rev-vdW-DF2": [-0.51, 0.05, 11.8, 11.8, 11.9], "r²SCAN+rVV10": [-0.54, 0.11, 11.1, 11.3, 11.4], "optB88-vdW": [-0.54, 0.0, 12.3, 12.3, 12.3], "RPBE": [-0.55, 0.0, 12.5, 12.5, 12.4], "bonds_at_the_saddle": "Co–Cl 2.80 Å", "log10_prefactor": 12.3}, {"step": "2 Cl* → Cl2(g)", "note": "No minimum was found for Cl2*, whose pieces stand for it.", "rev-vdW-DF2": [3.93, 3.93, -25.5, -18.3, -13.3], "r²SCAN+rVV10": [4.42, 4.42, -30.7, -22.6, -17.0], "optB88-vdW": [3.95, 3.95, -25.8, -18.6, -13.5], "RPBE": [3.21, 3.21, -17.9, -12.1, -8.0], "log10_prefactor": 16.2}, {"step": "Co* → Co(s)", "reaction_energy_eV": {"rev-vdW-DF2": 1.18, "r²SCAN+rVV10": 1.08, "optB88-vdW": 1.07, "RPBE": 1.26}}]}]}, "competing_reactions": {"fastest_steps_of_each_reactant_and_ligand": {"CoCl2*": [{"step": "CoCl2* → CoCl* + Cl*", "values": "as above"}, {"step": "CoCl2* + Si* → CoCl* + SiCl*", "note": "Its top is the highest of several saddles.", "rev-vdW-DF2": [-1.29, 0.44, 8.3, 9.1, 9.6], "r²SCAN+rVV10": [-1.47, 0.61, 6.4, 7.5, 8.3], "optB88-vdW": [-1.0, 0.42, 8.5, 9.2, 9.8], "RPBE": [-1.36, 0.44, 8.2, 9.0, 9.6], "bonds_at_the_saddle": "Co–Cl 2.17 Å, Cl–Si 2.92 Å", "log10_prefactor": 12.9}, {"step": "CoCl2* + SiI3* → CoCl* + SiClI3*", "note": "Its top isn't a converged saddle, but is held where a learned potential's was.", "rev-vdW-DF2": [0.27, 0.88, 4.2, 5.8, 7.0], "r²SCAN+rVV10": [0.26, 0.68, 6.3, 7.5, 8.4], "optB88-vdW": [0.36, 1.0, 2.9, 4.7, 6.0], "RPBE": [0.2, 1.19, 0.8, 3.0, 4.6], "log10_prefactor": 13.5}, {"step": "CoCl2* → CoCl2(g)", "rev-vdW-DF2": [3.52, 3.52, -18.9, -12.5, -8.1], "r²SCAN+rVV10": [2.94, 2.94, -12.7, -7.4, -3.7], "optB88-vdW": [3.4, 3.4, -17.6, -11.5, -7.2], "RPBE": [2.27, 2.27, -5.7, -1.6, 1.2], "log10_prefactor": 18.4}], "SiH2I2*": [{"step": "SiH2I2* → SiHI2* + H*, with no saddle by assumption", "note": "Many starts of SiH2I2* fell apart as they relaxed on the learned potential PET-MAD, so the simulation lets it split and rejoin with no saddle, beside any path that has one. DFT didn't test that.", "reaction_energy_eV": {"rev-vdW-DF2": -0.91, "r²SCAN+rVV10": -1.12, "optB88-vdW": -0.78, "RPBE": -0.73}}, {"step": "SiH2I2* → SiHI2* + H*", "note": "Its lowest proposed path had no saddle. Any further barrier is the height of a pose on that path over the lowest one.", "rev-vdW-DF2": [-0.91, 0.21, 10.8, 11.3, 11.7], "r²SCAN+rVV10": [-1.12, 0.26, 10.3, 10.9, 11.3], "optB88-vdW": [-0.78, 0.17, 11.3, 11.7, 12.0], "RPBE": [-0.73, 0.06, 12.4, 12.6, 12.8], "log10_prefactor": 13.2}, {"step": "SiH2I2* → SiH2I* + I*", "rev-vdW-DF2": [-1.14, 0.26, 10.0, 10.5, 10.8], "r²SCAN+rVV10": [-1.37, 0.33, 9.3, 9.9, 10.3], "optB88-vdW": [-1.03, 0.29, 9.6, 10.2, 10.5], "RPBE": [-0.98, 0.34, 9.1, 9.7, 10.2], "bonds_at_the_saddle": "Si–I 2.64 Å", "log10_prefactor": 12.8}, {"step": "SiH2I2* → SiH2I2(g)", "rev-vdW-DF2": [0.98, 0.98, 7.3, 8.9, 10.0], "r²SCAN+rVV10": [1.06, 1.06, 6.4, 8.2, 9.4], "optB88-vdW": [1.03, 1.03, 6.7, 8.4, 9.6], "RPBE": [-0.03, 0.0, 13.0, 13.1, 13.1], "log10_prefactor": 17.5}]}, "the_precursor_alone": {"about": "One dose and purge of the precursor on the clean face at 400 °C, in rev-vdW-DF2's simulation.", "gases_given_off_less_taken_up_per_nm2": {"CoCl2(g)": -14, "Cl2(g)": 14, "[CoCl2]2(g)": -11, "SiCl4(g)": 9.7, "SiCl2(g)": 0.32}, "left_on_each_nm2": {"Co*": 5.0, "CoCl*": 4.9, "Cl*": 0.1}, "doubt": "For its gases to leave at 400 °C, the model's crowding has to weaken their binding: Cl2's by at least 1.6 eV. On a real face they may stay, or react in another way.", "one_of_its_routes": "CoCl2(g) → Co(s) + Cl2(g)", "steps": [{"step": "CoCl2(g) → CoCl2*", "rev-vdW-DF2": [-3.52, 0.0, 1.3, 2.7, 3.5], "r²SCAN+rVV10": [-2.94, 0.0, 2.1, 3.2, 3.7], "optB88-vdW": [-3.4, 0.0, 1.7, 3.0, 3.6], "RPBE": [-2.27, 0.0, 3.7, 3.8, 3.8]}, {"step": "CoCl2* → CoCl* + Cl*", "values": "as above"}, {"step": "CoCl* → Co* + Cl*", "values": "as above"}, {"step": "2 Cl* → Cl2(g)", "values": "as above"}, {"step": "Co* → Co(s)", "values": "as above"}]}, "by_thermodynamics": {"about": "Each reactant's most favourable overall reaction by itself or with the film, whatever its rate, among the calculated solids and this network's gases, by rev-vdW-DF2's free energy at 300 °C.", "CoCl2": {"reaction": "3 CoSi2(s) + [CoCl2]2(g) → 5 CoSi(s) + SiCl4(g)", "electronic energy, and free energy at 200, 300 and 400 °C with each gas at 1 bar, in eV": {"rev-vdW-DF2": [-6.18, -5.7, -5.6, -5.5], "r²SCAN+rVV10": [-4.84, -4.35, -4.26, -4.16], "optB88-vdW": [-5.68, -5.19, -5.1, -5.0], "RPBE": [-5.32, -4.83, -4.74, -4.64]}, "agreement": "The functionals agree on the sign at 300 °C, where they differ by up to 1.34 eV, or 27% of its mean size."}, "SiH2I2": {"reaction": "SiH2I2(g) → 1/2 Si(s) + 1/2 SiI4(g) + H2(g)", "electronic energy, and free energy at 200, 300 and 400 °C with each gas at 1 bar, in eV": {"rev-vdW-DF2": [-0.11, -0.29, -0.32, -0.35], "r²SCAN+rVV10": [-0.06, -0.24, -0.27, -0.3], "optB88-vdW": [-0.1, -0.27, -0.3, -0.34], "RPBE": [0.06, -0.11, -0.14, -0.17]}, "agreement": "The functionals agree on the sign at 300 °C, where they differ by up to 0.18 eV, or 70% of its mean size."}}, "decomposition_in_the_gas": {"method": "Single points in Gaussian bases in our DFT code, on PBE0-D3(BJ) structures, for the single steps that a search with the learned potential OrbMol-v2 found likeliest. Saddles have transition-state theory's rates, and bonds that break without one a ceiling, from rejoining at every collision. The rates are for 10 Pa of the vapour in 100 Pa of N2, and are forward ones alone, so less is lost where the products rejoin. Surfaces, chains and routes of several steps aren't counted, and can be far faster. Against 5 measured rates of silanes' and aluminium alkyls' eliminations at high pressure, the rates were off by a mean factor of 18.1 in ωB97M-V, 19.8 in PBE0-D3(BJ) and 86.0 in r²SCAN-D4. As free-energy barriers, in ωB97M-V, 8 differences between them of over 0.2 eV (0.68 on average) were 29% off, and 100% had the right sign. So ωB97M-V missed our pass mark (tenfold, with differences under 50% off and 85% right in sign). No transition metal's rate was checked, nor the slowing at low pressure. These rates aren't in the simulation.", "CoCl2": {"fastest_at_400_°C": "CoCl2 → CoCl + Cl", "doubts": ["The splitting of Co2Cl4 isn't counted as decomposition. In ωB97M-V, under 0.1% of the formula units in 10 Pa are single CoCl2 at 100 °C, and 99.2% at 400 °C. The total lacks their reactions with each other, and the oligomers' own channels."], "log10 of a ceiling on the calculated channels' forward rate per second at 200, 300 and 400 °C": {"ωB97M-V": [-34.8, -26.1, -20.5], "PBE0-D3(BJ)": [-35.9, -26.8, -21.1], "r²SCAN-D4": [-36.8, -27.6, -21.7], "ωB97M(2)": [-34.3, -25.6, -20.1], "CCSD(T)": [-36.7, -27.6, -21.9]}}, "SiH2I2": {"fastest_at_400_°C": "SiH2I2 → SiHI + HI", "log10 of the calculated channels' forward rate per second at 200, 300 and 400 °C": {"ωB97M-V": [-13.2, -8.7, -5.7], "PBE0-D3(BJ)": [-14.2, -9.5, -6.2], "r²SCAN-D4": [-14.1, -9.3, -6.1], "ωB97M(2)": [-13.8, -9.3, -6.1], "CCSD(T)": [-13.5, -9.0, -5.8]}}}}, "simulated_growth": {"about": "Simulated every 25 °C. Growth is the metal's atoms a nm² in the last cycle, and counts from 0.15. It's unlimited, as in chemical vapour deposition, if it's over 30 or if a dose of the precursor by itself still deposits over a quarter as much after 200 to 1,900 s of it, on the shared steps, which lack any traps or routes that this cycle's add. That deposit may then still be changing, by tenfold or more. What one reactant deposits otherwise is named at about that share, and etching is a net loss of the metal. Such rates assume an endless supply of gas. Self-limited growth needn't be saturated, since the cycle may clear the residues that stop a reactant by itself. A window is where growth is self-limited, the metal's share of the deposit is within 9 at.% of the film's, the precursor doesn't go on depositing with its residues, and no foreign solid is named. One is named only if it's favoured at the end of every dose (in unlimited growth, of the precursor's), among the elements and the incomplete set of compounds, nearly all binary, that were calculated. The face also has to hold over one atom a nm² of each of its foreign elements, even if only in whole ligands, so a solid may be favoured within a window too. Of several, the one that gains most for each of its atoms is named, though another may be more stable. Where the cycles swing, and no solid passes that test in all of them, one that passes it in over half of them is named. All four functionals put every checked deposition from a halide, a carbonyl or RuO4 too far uphill, by about half of its enthalpy's mean size, so a lack of growth, or etching, may be false even where they agree.", "doubt": "For this halide the functionals may err downhill. rev-vdW-DF2's enthalpy of 1/2 [CoCl2]2(g) → Co(s) + Cl2(g) at 25 °C is 0.99 eV, 40% under ωB97M-V's 1.66 (which uses the metal's measured sublimation), and optB88-vdW's is near it. So their growth, above all by the precursor alone, may be false or begin too cold. Any metal from the precursor by itself grows at this compound face's rates, though it would soon cover the face, so such growth may be false. In rev-vdW-DF2 CoCl2's dose is over 10,000 times its vapour pressure at 50 to 225 °C, so it would probably just condense there. The model doesn't let it, so any growth there may be false. Growth counts as self-limited at 425 to 475 °C in optB88-vdW, though it's unlimited at a lower temperature. Only thresholds tell the two apart, so it may still rise in step with the dose. At 350 to 375 °C in r²SCAN+rVV10 the cycles don't settle, but swing, and their mean is given. Such swings need the model's uniform layer, and may not be real.", "rev-vdW-DF2": {"outcomes": {"50 to 100 °C": "no growth of CoSi2, with solid CoCl2 favoured", "125 to 225 °C": "no growth of CoSi2", "250 to 275 °C": "unlimited growth, off the film's composition, with solid CoCl2 favoured", "300 to 525 °C": "unlimited growth, off the film's composition", "550 to 600 °C": "unlimited growth, off the film's composition; a dose converts or removes nearly all of the main solid within reach, so the amounts may depend on that assumed depth", "625 to 650 °C": "unlimited growth; a dose converts or removes nearly all of the main solid within reach, so the amounts may depend on that assumed depth"}, "°C": [100, 150, 200, 250, 300, 350, 400], "Co in a cycle": [0, 0, 0.022, 0.23, 1.3, 5.1, 15], "Si in a cycle": [0, 0, 0, 0, 0, 0.019, 0.12], "Co from the precursor alone": [0.0058, 0, 0.02, 0.19, 1.2, 5.0, 14], "at_225_°C_where_the_cycles_give_no_growth": {"left_on_each_nm2": {"Co*": 5.0, "CoI*": 4.8, "CoCl*": 4.0, "Cl*": 2.0}, "most_limiting_step": "2 Cl* → Cl2(g), in the dose and purge of CoCl2. Its barrier on the bare face is 3.93 eV. Made ten times faster both ways, it raises the growth a few cycles later from 0.075 to 0.65, the most of 7 tried that pile up no residue. Over the last 20 of 200 more cycles the mean growth is 0.65 with that haste, and 0.075 without."}}, "r²SCAN+rVV10": {"outcomes": {"75 to 200 °C": "self-limited growth; a dose converts or removes nearly all of the main solid within reach, so the amounts may depend on that assumed depth", "225 °C": "no growth of CoSi2, with solid CoCl2 favoured", "250 °C": "no growth of CoSi2", "275 °C": "self-limited growth, off the film's composition", "300 to 325 °C": "self-limited growth; a dose converts or removes nearly all of the main solid within reach, so the amounts may depend on that assumed depth", "350 to 425 °C": "self-limited growth, off the film's composition; a dose converts or removes nearly all of the main solid within reach, so the amounts may depend on that assumed depth", "450 to 650 °C": "unlimited growth; a dose converts or removes nearly all of the main solid within reach, so the amounts may depend on that assumed depth"}, "°C": [100, 150, 200, 250, 300, 350, 400], "Co in a cycle": [9.7, 12, 13, 0.14, 15, 4.7, 6.2], "Si in a cycle": [18, 24, 26, 0.029, 30, 5.1, 5.5], "Co from the precursor alone": [0, 0.008, 0, 0, 0, 0, 0], "where_the_layer_swings_from_cycle_to_cycle_so_that_the_last_ones'_mean_is_given": "350 to 375 °C"}, "optB88-vdW": {"outcomes": {"50 to 175 °C": "no growth of CoSi2, with solid CoCl2 favoured", "200 to 225 °C": "no growth of CoSi2", "250 to 300 °C": "self-limited growth, off the film's composition", "325 to 400 °C": "unlimited growth, off the film's composition", "425 to 475 °C": "self-limited growth, off the film's composition; a dose converts or removes nearly all of the main solid within reach, so the amounts may depend on that assumed depth", "500 to 650 °C": "unlimited growth; a dose converts or removes nearly all of the main solid within reach, so the amounts may depend on that assumed depth"}, "°C": [100, 150, 200, 250, 300, 350, 400], "Co in a cycle": [0, 0, 0.015, 0.19, 0.39, 1.2, 4.2], "Si in a cycle": [0, 0, 0, 0, 0, 0.029, 0.47], "Co from the precursor alone": [0, 0, 0, 0.0095, 0.072, 0.36, 1.1], "where_the_layer_swings_from_cycle_to_cycle_so_that_the_last_ones'_mean_is_given": "475 °C", "at_225_°C_where_the_cycles_give_no_growth": {"left_on_each_nm2": {"Co*": 5.0, "CoI*": 4.8, "CoCl*": 3.6, "Cl*": 2.7}, "most_limiting_step": "SiH2I2* → SiHI2* + H*, in the dose and purge of SiH2I2. Its barrier on the bare face is 0.00 eV. Made ten times faster both ways, it raises the growth a few cycles later from 0.053 to 0.21, the most of 15 tried that pile up no residue. Over the last 20 of 200 more cycles the mean growth is 0.21 with that haste, and 0.052 without."}}, "RPBE": {"outcomes": {"50 to 475 °C": "no growth of CoSi2", "500 to 575 °C": "self-limited growth, off the film's composition", "600 to 650 °C": "self-limited growth, off the film's composition; a dose converts or removes nearly all of the main solid within reach, so the amounts may depend on that assumed depth"}, "°C": [100, 150, 200, 250, 300, 350, 400], "Co in a cycle": [0, 0, 0, 0, 0.0056, 0, 0.014], "Si in a cycle": [0, 0, 0, 0, 0, 0, -0.0072], "Co from the precursor alone": [0, 0, 0, 0.024, 0, 0, 0], "still_changing_in_the_last_cycle": "425 °C", "where_the_layer_swings_from_cycle_to_cycle_so_that_the_last_ones'_mean_is_given": "650 °C", "at_400_°C_where_the_cycles_give_no_growth": {"left_on_each_nm2": {"Co*": 5.0, "CoCl*": 5.0, "CoI*": 4.7}, "most_limiting_step": "None was confirmed. Making Cl* + Si* → SiCl* ten times faster both ways raises the growth a few cycles later from 0.014 to 0.1, the most of 16 tried that pile up no residue, but that gain fades. Over the last 20 of 200 more cycles the mean growth is 0.0065 with that haste, and 0.013 without. No other step was followed so long."}}, "rev-vdW-DF2, if every adsorbate crowds every other": {"50 to 125 °C": "no growth of CoSi2, with solid CoCl2 favoured", "150 to 225 °C": "no growth of CoSi2", "250 to 275 °C": "unlimited growth, off the film's composition, with solid CoCl2 favoured", "300 to 650 °C": "unlimited growth, off the film's composition"}, "rev-vdW-DF2, if a metal atom can join or leave the film with one halogen, as at a kink": {"50 to 100 °C": "no growth of CoSi2, with solid CoCl2 favoured", "125 to 225 °C": "no growth of CoSi2", "250 to 275 °C": "unlimited growth, off the film's composition, with solid CoCl2 favoured", "300 to 525 °C": "unlimited growth, off the film's composition", "550 to 600 °C": "unlimited growth, off the film's composition; a dose converts or removes nearly all of the main solid within reach, so the amounts may depend on that assumed depth", "625 to 650 °C": "unlimited growth; a dose converts or removes nearly all of the main solid within reach, so the amounts may depend on that assumed depth"}}, "one_simulated_cycle": {"about": "Cycle 100 of rev-vdW-DF2's simulation at 250 °C, on each nm². Only the largest amounts are given.", "doses": [{"dose": "CoCl2", "gases_given_off_less_taken_up": {"CoCl2(g)": 1.1, "[CoCl2]2(g)": -0.71, "Cl2(g)": 0.19}, "left_after_its_purge": {"Co*": 5.0, "CoI*": 4.8, "CoCl*": 4.1, "Cl*": 1.8}, "change_in_solids": {"Co(s)": 0.67}}, {"dose": "SiH2I2", "gases_given_off_less_taken_up": {"CoCl2(g)": 0.12, "HCl(g)": 0.083, "SiH2I2(g)": -0.041, "SiI2(g)": 0.041}, "left_after_its_purge": {"Co*": 5.0, "CoI*": 4.8, "CoCl*": 4.4, "Cl*": 1.1}, "change_in_solids": {"Co(s)": -0.44}}]}, "simulated_window_up_to_400_°C": {"rev-vdW-DF2": "none", "r²SCAN+rVV10": "50 to 200 and 300 to 325 °C", "optB88-vdW": "none", "RPBE": "none", "agreement": "The functionals disagree on whether there is one.", "rev-vdW-DF2, if every adsorbate crowds every other": "none", "rev-vdW-DF2, if a metal atom can join or leave the film with one halogen, as at a kink": "none", "self-limited growth, without the window's other conditions": {"rev-vdW-DF2": "none", "r²SCAN+rVV10": "50 to 200 and 275 to 400 °C", "optB88-vdW": "250 to 300 °C", "RPBE": "none"}}}